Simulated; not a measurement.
{"formula": "Fe6ZnP4", "space_group": "Amm2", "property": "magnetocrystalline anisotropy and orbital moments", "method": {"name": "r²SCAN with spin–orbit coupling, in the projected form, by second variation, summed by tetrahedra, without the spins' canting", "program": "dft", "known_error": "On 20 ferromagnetic metals in our tests, given their measured structures and orders, it had the measured easy direction for 16 and the anisotropy constant within a factor of two for 10, but another order can reverse its sign. r²SCAN has no unique form for spins that can tilt. On 60 random magnets with small cells, in the DFT code but with smearing, older PAW data and coarser k-meshes, the spin–orbit part in its multicollinear form, which we trust less, differed from the projected form's by a median of 21%, and had the other sign for 6."}, "notes": ["The remaining notes are on the crystal's structure and ground state.", "r²SCAN puts the magnetic metals Cr, Fe and Co too low in energy beside many of their compounds, so one that has been made can seem unstable, most of all where that element is among its competing phases.", "r²SCAN can give a metal moments that are too large, or that the real one lacks, and can choose the wrong order."], "caution": "Some of these results are doubtful; see the notes after them.", "values": {"anisotropy_constant_MJ_per_m3": 0.11, "anisotropy_energy_meV_per_magnetic_atom": 0.014, "easy_axis": "c", "hard_axis": "b", "direction_is_clear_of_the_k_point_error": false, "spin_magnetisation_T": 0.53, "orbital_moments_μB": {"spins along c": {"Fe1": 0.046, "Fe3": 0.052, "Fe2": 0.054, "Fe4": 0.032, "P3": -0.003}, "spins along a": {"Fe1": 0.049, "Fe3": 0.054, "Fe2": 0.044, "Fe4": 0.03, "P3": 0.001}}}, "structure": {"cell": {"a": 3.236, "b": 6.714, "c": 11.943}, "sites": [["Fe", "2a", 0, 0, 0], ["Fe", "2b", 0.5, 0, 0.3392], ["Fe", "4d", 0, 0.2022, 0.8112], ["Fe", "4e", 0.5, 0.2113, 0.1366], ["Zn", "2a", 0, 0, 0.5484], ["P", "2a", 0, 0, 0.1979], ["P", "2b", 0.5, 0, 0.7217], ["P", "4e", 0.5, 0.2319, 0.9548]], "relaxed_in": "r²SCAN", "starting_structure": "a calculated one from the Alexandria database"}, "ground_state": {"method": "r²SCAN", "program": "dft", "energy_above_hull_meV_per_atom": 90, "magnetic_order": "ferrimagnetic", "kind_of_order_is_decided_in_this_method": false}, "notes_on_the_results": {"notes": ["In the calculated order, spins are parallel out to 2.63 Å, and opposed in all of the Fe1–Fe4 pairs at 2.70 Å and in all of the Fe3–Fe4 pairs at 2.70 Å. An element's sites are numbered as they come in the structure. The real crystal's pattern can be another.", "Spin–orbit coupling is added to the collinear state by second variation. In r²SCAN the spin moments within atomic spheres are Fe1 1.91, Fe3 2.39, Fe2 2.11, Fe4 −1.30, Zn 0.03, P3 −0.04 μB.", "The easiest direction comes out as c. Spins along a cost 0.0143 meV per magnetic atom more, and along b, the hardest, 0.0582. The barrier between the first two is K = 0.106 MJ/m³, to within about 0.066 from the k-points and how they are summed. K is too near its error, so which direction is easier isn't settled.", "In meV per magnetic atom, the energy along a less that along c is made of +0.0270 from spin–orbit coupling in second variation with smearing, +0.0178 from removing the smearing and −0.0304 from the dipolar fields between the atoms (without a sample's shape). Half the change in each element's spin–orbit energy is Fe +0.0265, Zn +0.0000, P −0.0001. That splits what two elements cause together equally between them, and would add up to the first part if second order were exact. The shares leave out what removing the smearing adds, so they are at best a rough guide to which element causes the anisotropy.", "Orbital moments are means over a site's atoms, projected on orthogonalised (Löwdin) atomic orbitals, in second variation, and positive where parallel to the atom's spin.", "The anisotropy field 2|K|/M would be 0.50 T and the hardness 0.69, but no field, magnetic hardness or energy product is given as a value, since K's sign isn't settled.", "The dipolar part is summed over the spin density of the run without spin–orbit coupling. It leaves out each atom's field on itself, taking an atom to be all the points that lie nearest to it. With touching spheres as the atoms, it would be −0.031 meV per magnetic atom, in place of −0.030.", "In its projected form, r²SCAN sees the spin density only along the direction that is being tested, so a tilt of the spins away from that direction has no exchange field. Symmetry lets the spins cant when they lie along some of these directions. The projected form leaves out the energy of that canting, which can exceed the whole anisotropy, and reverse its sign.", "The finest k-mesh has 10,368 points. The directions' energies are summed on it by tetrahedra, which have no smearing but converge more slowly with the k-mesh. The density, the spin and orbital moments and the elements' shares have a Gaussian smearing of 0.1 eV. The PAW data and the cutoff, of 561 eV, are the defaults of the DFT code.", "The anisotropy is for 0 K, and includes the dipolar energy. We haven't tested the orbital moments against measurements. The anisotropy belongs to the distorted crystal, and can be quite different in space group P-6m2, with which the relaxation began.", "The remaining notes are on the crystal's structure and ground state.", "The crystal's relaxation began in space group P-6m2 with 11 atoms in the primitive cell, and didn't keep that symmetry.", "The magnetic order is undecided, since the lowest states are too close to rank with confidence."]}, "run_times": {"this_property": ["r²SCAN single point (11 atoms, 384 k-points, spin-polarised): 2.1 min on 4 vCPUs (Intel Xeon).", "NumPy and SciPy, dipolar sum over the spin density: 11 s on 4 vCPUs (Intel Xeon).", "r²SCAN single point with force-theorem magnetic anisotropy, continued from the converged state, 2 runs (11 atoms, 384 k-points, spin-polarised): 18 min (3,072-point k-mesh for the non-self-consistent bands) and 40 min (10,368-point k-mesh for the non-self-consistent bands) on 4 vCPUs (Intel Xeon).", "Together these used 4.0 vCPU-hours."]}}